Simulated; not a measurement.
{"formula": "YFe2O4", "space_group": "C2/m", "property": "magnetocrystalline anisotropy and orbital moments", "method": {"name": "r²SCAN with spin–orbit coupling, by second variation with a local stand-in for r²SCAN's exchange–correlation kernel in the spins' response", "program": "dft", "known_error": "On 20 ferromagnetic metals in our tests, given their measured structures and orders, it had the measured easy direction for 15 and the anisotropy constant within a factor of two for 10, but another order can reverse its sign."}, "notes": ["These values belong to the calculated collinear order, which may well not be the real one, and another order would have others.", "The finest k-mesh has 1,800 points, with 104 empty bands and a smearing of 0.1 eV.", "In the calculated order, spins are parallel out to 3.05 Å, and opposed in all of the Fe–Fe pairs at 3.08 Å and in 2/3 at 3.51 Å. The real crystal's pattern can be another.", "An element's sites are numbered as they come in the structure.", "The remaining notes are on the crystal's structure and ground state.", "A real form can lie above another if it is made at high pressure or temperature. DFT can also misrank two forms, as r²SCAN puts rutile above anatase, and hcp Co above bcc.", "r²SCAN+U can choose the wrong magnetic order, or give one to a crystal that really has none.", "With a U, an order of the d orbitals can distort a crystal far more than it really does."], "caution": "The crystal's structure or ground state is in some doubt; see the notes after the results.", "structure": {"cell": {"a": 6.093, "b": 3.51, "c": 8.498, "beta": 103.59}, "sites": [["Y", "2a", 0, 0, 0], ["Fe", "4i", 0.2144, 0, 0.6389], ["O", "4i", 0.129, 0, 0.3845], ["O", "4i", 0.2923, 0, 0.8749]], "relaxed_in": "r²SCAN+U (U = 2.5 eV on Fe)", "starting_structure": "a calculated one from the Materials Project"}, "values": {"anisotropy_constant_MJ_per_m3": null}, "ground_state": {"method": "r²SCAN+U", "program": "dft", "energy_above_hull_meV_per_atom": 62, "magnetic_order": "antiferromagnetic"}, "notes_on_the_results": {"notes": ["None of the figures below is given as a value, since it is an oxide or a halide that comes out as a metal, which is often false and then spoils the anisotropy.", "Spin–orbit coupling is added to the collinear state by second variation. In r²SCAN the spin moments within atomic spheres are Fe ±3.56, O1 ±0.15, O2 ±0.10 μB. This calculation leaves out the U, so its moments and gap differ from the ground state's.", "The easiest direction comes out as [−0.20 0 1]. Spins along b cost 0.72 meV per magnetic atom more, and along [1 0 0.26], the hardest, 0.75. The barrier between the first two is K = 2.61 MJ/m³, to within about 0.05 from the k-points and their smearing.", "Orbital moments within atomic spheres, in second variation, with the spins along [−0.20 0 1] and then along b, and positive where parallel to the atom's spin: Fe 0.053 and 0.027 μB.", "The remaining notes are on the crystal's structure and ground state.", "The crystal's structure is within 0.1 Å of space group R-3m.", "The crystal's relaxation began in space group R-3m with 7 atoms in the primitive cell, and didn't keep that symmetry.", "Another structure of this formula, one from the Materials Project in space group P2_1/m, lies 27 meV per atom below the crystal.", "The lowest calculated mixture of competing phases rests on the fitted energy of Fe, with which that metal's compounds are usually off by 0.1 eV for each of its atoms, and seldom by over 0.3. Alloys and other metal-rich compounds of Fe are left out in r²SCAN+U, and one of them might lower the mixture.", "The crystal comes out as a metal with its U, which suits insulators: a U favours moments, and an order of charges or orbitals that would open a gap can be missed."]}, "run_times": {"this_property": ["r²SCAN single point with force-theorem magnetic anisotropy, 2 runs (14 atoms, 225 k-points, spin-polarised): 30 s and 2.6 min (1,800-point k-mesh for the non-self-consistent bands) on 16 vCPUs (AMD EPYC).", "pymatgen, Ewald sums of magnetic dipoles: 1 s on 4 vCPUs (AMD EPYC).", "Together these used 49 vCPU-minutes."]}}